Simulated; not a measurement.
{"layers_of": "OH", "formula": "HO", "series": "Only the coverage changes.", "face": "Mo(111)", "about": "Part of a network of reactions for the thermal atomic layer deposition of Mo on itself. The slab was cut from the crystal at rev-vdW-DF2's lattice (a = 3.149 Å), and is 9.7 Å thick, with its lowest 50% of atoms held. In rev-vdW-DF2 its surface energy is 8% above that of the lowest face that was tried, (110). In rev-vdW-DF2's tests of this slab with Cl, CO and an adatom, a finer k-mesh than the energies' moved an energy of adsorption by up to 0.03 eV (1.5%), a wider cell (where the site was the same) by 0.010 eV (0.6%), and more held layers by 0.06 eV (3.7%), where the percentages are of those energies' mean size.", "method": "Plane-wave PAW DFT in our DFT code. rev-vdW-DF2 made the structures and vibrations, from starts that learned potentials proposed, and r²SCAN+rVV10, optB88-vdW and RPBE are single points on those structures. optB88-vdW is close kin to rev-vdW-DF2, so their agreement shows little. RPBE has no dispersion, so it binds large fragments too weakly, to the slab and to each other. A star marks what is adsorbed. Energies are electronic, with no zero-point energy unless they say so. PET-MAD ran with D3 dispersion. The slab is Mo84, with its lowest 42 atoms held, in a cell of 1.20 nm² by 25 Å, with a dipole correction. Its k-mesh is 2×2 shifted for structures and 3×3 shifted for energies, which are extrapolated from a Gaussian smearing of 0.2 eV. Each energy had a search for lower electronic states. rev-vdW-DF2's also tested for a magnet, and the other methods have spin only where it found one. Each layer is the lowest that was found with every copy whole and touching the slab, and with no atom of the slab over about 1.8 Å from its site. It has to repeat with the cell, so an order that doesn't fit is missed. Copies may not come within bonding distance, of about 1.25 single bonds, except by metal, Si or B atoms, or as bare P. Nothing here tests a layer against breaking up, or against a compound of the film.", "known_errors": ["Against 9 binding energies of H, O and small molecules on Ru, Rh and Ir, derived from measurements, the mean absolute error was 0.33 eV (29% of the mean size) in rev-vdW-DF2, 0.49 (43%) in r²SCAN+rVV10, 0.33 (29%) in optB88-vdW and 0.29 (25%) in RPBE. In rev-vdW-DF2, all of them were too strong. RPBE's error is mostly that of NH₃ and two alkanes, which it binds too weakly or not at all. In rev-vdW-DF2, 7 differences between them of over 0.2 eV (0.61 on average) were 25% off, and 100% had the right sign. So rev-vdW-DF2 missed our pass mark (0.2 eV and 25%, with differences under 50% off and 85% right in sign). Trends between faces are barely tested. No measured case had a halogen, a precursor or a large ligand, or was on Mo or a compound.", "Against the 7 densest layers seen in vacuum on Ru and Rh, the mean absolute error was 0.10 of a layer (17% of the mean size) in rev-vdW-DF2, 0.14 (23%) in r²SCAN+rVV10, 0.10 (17%) in optB88-vdW and 0.08 (14%) in RPBE. Ours end where one more molecule binds by under 30 kT, partly at assumed temperatures, and Cl's and Br's were 56% and 31% too dense in rev-vdW-DF2, though slow sticking may limit the measured ones. Against 2 measured falls of binding with coverage on Ru, the mean absolute error was 0.18 eV (41% of the mean size) in rev-vdW-DF2, 0.15 (34%) in r²SCAN+rVV10, 0.18 (40%) in optB88-vdW and 0.07 (16%) in RPBE. So rev-vdW-DF2 met our pass mark (20% in the layers, and 0.2 eV and 50% in the falls). No measured case was of a large ligand, or on Mo or a compound.", "For 42 random fragments and faces, a search twice as long from another seed differed by 0.010 eV a copy on average over 216 counts (4% of their mean change with coverage), and 0.24 at worst, where no atom of the slab had moved by over 0.8 Å. Where one had, it was 0.037 eV a copy on average over 69 counts (11% of their mean change with coverage), and 0.23 at worst.", "In 54 random cases with no spin in the narrower cells, VASP's r²SCAN+rVV10 gave the changes in a copy's mean energy with coverage within 0.011 eV of this program's on average (2.4% of their mean size), and 0.05 eV at worst."], "search": "At each count the learned potential PET-MAD began 64 to 96 relaxations, of ordered and random arrangements and of changes to the lowest. Another learned potential also ranked the lowest, with short anneals. DFT relaxed up to 4 of each count, and a lower one may exist.", "reaction": "H2O(g) → OH* + 0.5 H2(g)", "how_to_read": "A further copy's energy is the mean for those added since the row before. Structures have z from the clean slab's highest atom. Distances between copies leave out H. Only the last listed copy vibrates, with everything else still, and it needn't be a typical one.", "clean_face_in_rev-vdW-DF2": {"sides_Å": [[11.78, 0.0], [-5.89, 10.2]], "repeats_of_its_smallest_cell": 7, "work_function_eV": 4.27, "highest_atoms_Å": "Mo 2.52 6.31 -1.44; Mo 5.88 3.40 -1.44; Mo 9.25 0.48 -1.44; Mo -1.69 4.86 -1.44; Mo 1.68 1.94 -1.44; Mo -0.85 9.23 -1.44; Mo 6.72 7.77 -1.44; Mo -0.01 6.80 -0.72; Mo 3.36 3.88 -0.72; Mo 6.73 0.97 -0.72; Mo 7.57 5.34 -0.72; Mo -0.85 2.43 -0.72; Mo -3.37 9.71 -0.72; Mo 4.20 8.26 -0.72; Mo 1.67 8.74 0.00; Mo 5.04 5.83 0.00; Mo 8.41 2.91 0.00; Mo -2.53 7.28 0.00; Mo 0.83 4.37 0.00; Mo 4.20 1.45 0.00; Mo -0.01 0.00 0.00"}, "layers": [{"copies": 1, "per_nm²": 0.8, "each_further_copy_eV": {"rev-vdW-DF2": -1.27, "r²SCAN+rVV10": -1.41, "optB88-vdW": -1.33, "RPBE": -0.88, "range": "0.53 eV, 43% of their mean size (0.14 eV without RPBE)", "signs": "agree"}, "in_rev-vdW-DF2": {"copies_by_their_bonds": {"O to 2 Mo": 1}, "bonds_to_the_slab_Å": {"O–Mo": "2.11 to 2.18"}, "mean_bader_charge_e": -0.63, "work_function_eV": 4.12, "largest_move_of_a_slab_atom_Å": 0.09, "the_last_copy's_wavenumbers_cm-1": "105 254 420 494 667 3615", "structure_Å": "O -2.98 8.89 1.35; H -3.74 8.80 1.95"}}, {"copies": 4, "per_nm²": 3.3, "each_further_copy_eV": {"rev-vdW-DF2": -1.45, "r²SCAN+rVV10": -1.59, "optB88-vdW": -1.52, "RPBE": -1.06, "range": "0.53 eV, 38% of their mean size (0.14 eV without RPBE)", "signs": "agree"}, "mean_of_all_copies_eV": {"rev-vdW-DF2": -1.41, "r²SCAN+rVV10": -1.54, "optB88-vdW": -1.47, "RPBE": -1.02}, "in_rev-vdW-DF2": {"copies_by_their_bonds": {"O to 2 Mo": 3, "O to 1 Mo": 1}, "bonds_to_the_slab_Å": {"O–Mo": "2.00 to 2.18"}, "to_the_nearest_other_copy_Å": "2.80 to 3.86", "mean_bader_charge_e": -0.6, "work_function_eV": 3.95, "largest_move_of_a_slab_atom_Å": 0.16, "the_last_copy_is_bonded": "O to 1 Mo", "the_last_copy's_wavenumbers_cm-1": "148 160 401 474 590 3661", "structure_Å": "O -0.32 3.12 1.32; H 0.03 2.36 1.84; O -0.90 6.94 1.34; H -0.90 6.16 1.92; O 3.12 0.13 1.29; H 2.33 0.40 1.82; O 12.19 0.51 2.02; H 11.80 0.03 2.77"}}, {"copies": 7, "per_nm²": 5.8, "each_further_copy_eV": {"rev-vdW-DF2": -1.34, "r²SCAN+rVV10": -1.52, "optB88-vdW": -1.4, "RPBE": -0.91, "range": "0.61 eV, 47% of their mean size (0.18 eV without RPBE)", "signs": "agree"}, "mean_of_all_copies_eV": {"rev-vdW-DF2": -1.38, "r²SCAN+rVV10": -1.53, "optB88-vdW": -1.44, "RPBE": -0.97}, "in_rev-vdW-DF2": {"copies_by_their_bonds": {"O to 2 Mo": 3, "O to 3 Mo": 3, "O to 1 Mo": 1}, "bonds_to_the_slab_Å": {"O–Mo": "2.00 to 2.44"}, "to_the_nearest_other_copy_Å": "2.95 to 4.45", "mean_bader_charge_e": -0.62, "work_function_eV": 3.45, "largest_move_of_a_slab_atom_Å": 0.3, "the_last_copy_is_bonded": "O to 3 Mo", "the_last_copy's_wavenumbers_cm-1": "141 210 422 561 708 3603", "structure_Å": "O 0.17 0.56 2.03; H -0.18 -0.03 2.73; O 6.96 0.10 1.35; H 7.63 0.50 1.93; O 3.98 4.53 1.37; H 3.27 4.92 1.92; O -1.04 3.13 1.21; H -0.73 2.41 1.80; O -0.63 6.14 1.18; H -0.24 6.60 1.95; O 3.05 0.18 1.37; H 2.26 0.49 1.85; O 8.39 5.10 1.21; H 7.77 5.19 1.96"}}, {"copies": 9, "per_nm²": 7.5, "each_further_copy_eV": {"rev-vdW-DF2": -1.42, "r²SCAN+rVV10": -1.51, "optB88-vdW": -1.49, "RPBE": -1.06, "range": "0.45 eV, 33% of their mean size (0.09 eV without RPBE)", "signs": "agree"}, "mean_of_all_copies_eV": {"rev-vdW-DF2": -1.39, "r²SCAN+rVV10": -1.53, "optB88-vdW": -1.45, "RPBE": -0.99}, "in_rev-vdW-DF2": {"copies_by_their_bonds": {"O to 2 Mo": 7, "O to 1 Mo": 2}, "bonds_to_the_slab_Å": {"O–Mo": "2.00 to 2.19"}, "to_the_nearest_other_copy_Å": "2.85 to 3.74", "mean_bader_charge_e": -0.61, "work_function_eV": 3.66, "largest_move_of_a_slab_atom_Å": 0.15, "the_last_copy_is_bonded": "O to 2 Mo", "the_last_copy's_wavenumbers_cm-1": "163 298 457 746 794 3417", "structure_Å": "O -0.90 6.80 1.31; H -0.59 7.43 1.99; O 3.40 3.09 1.31; H 4.04 3.63 1.84; O 5.22 5.18 2.03; H 4.93 5.78 2.74; O 6.30 10.65 2.04; H 6.04 10.10 2.80; O 7.90 4.55 1.31; H 7.07 4.59 1.84; O 3.33 8.40 1.38; H 3.53 9.21 1.89; O 7.20 0.31 1.34; H 6.44 0.28 1.95; O -2.72 10.25 1.32; H -3.50 10.54 1.85; O -0.35 3.10 1.29; H 0.02 2.38 1.85"}}, {"copies": 11, "per_nm²": 9.2, "each_further_copy_eV": {"rev-vdW-DF2": -1.08, "r²SCAN+rVV10": -1.11, "optB88-vdW": -1.13, "RPBE": -0.61, "range": "0.52 eV, 53% of their mean size (0.05 eV without RPBE)", "signs": "agree"}, "mean_of_all_copies_eV": {"rev-vdW-DF2": -1.33, "r²SCAN+rVV10": -1.45, "optB88-vdW": -1.39, "RPBE": -0.92}, "in_rev-vdW-DF2": {"copies_by_their_bonds": {"O to 2 Mo": 7, "O to 1 Mo": 4}, "bonds_to_the_slab_Å": {"O–Mo": "1.93 to 2.19"}, "to_the_nearest_other_copy_Å": "2.60 to 3.06", "mean_bader_charge_e": -0.57, "work_function_eV": 4.4, "largest_move_of_a_slab_atom_Å": 0.19, "the_last_copy_is_bonded": "O to 2 Mo", "the_last_copy's_wavenumbers_cm-1": "188 321 483 905 1039 2790", "structure_Å": "O 6.41 10.97 1.93; H 7.39 10.84 2.02; O -2.78 10.34 1.38; H -2.36 9.59 1.86; O 0.38 6.07 1.32; H -0.41 6.10 1.90; O -2.29 7.49 2.05; H -2.91 7.07 2.67; O 4.74 8.75 1.29; H 3.99 9.04 1.86; O 7.87 4.55 1.31; H 7.01 4.57 1.80; O 5.15 5.17 1.93; H 4.68 4.32 2.10; O 2.01 9.22 2.01; H 1.64 8.67 2.73; O 3.57 3.02 1.37; H 2.77 2.80 1.89; O 7.09 1.66 1.31; H 7.47 0.93 1.85; O -0.39 3.11 1.28; H 0.03 2.31 1.75"}}, {"copies": 14, "per_nm²": 11.6, "each_further_copy_eV": {"rev-vdW-DF2": -0.64, "r²SCAN+rVV10": -0.78, "optB88-vdW": -0.68, "RPBE": 0.07, "range": "0.85 eV, 157% of their mean size (0.14 eV without RPBE)", "signs": "differ, but only by RPBE's"}, "mean_of_all_copies_eV": {"rev-vdW-DF2": -1.18, "r²SCAN+rVV10": -1.31, "optB88-vdW": -1.24, "RPBE": -0.71}, "in_rev-vdW-DF2": {"copies_by_their_bonds": {"O to 2 Mo": 7, "O to 1 Mo": 5, "O to 3 Mo": 2}, "bonds_to_the_slab_Å": {"O–Mo": "1.95 to 2.21"}, "to_the_nearest_other_copy_Å": "2.64 to 2.97", "mean_bader_charge_e": -0.57, "work_function_eV": 4.52, "largest_move_of_a_slab_atom_Å": 0.26, "the_last_copy_is_bonded": "O to 2 Mo", "the_last_copy's_wavenumbers_cm-1": "229 347 465 826 863 3278", "structure_Å": "O 0.74 0.68 1.93; H 1.69 0.45 2.06; O -2.63 10.24 1.40; H -2.03 9.61 1.84; O 7.00 1.66 1.28; H 7.41 0.97 1.85; O 7.92 4.49 1.40; H 7.02 4.53 1.83; O 0.49 6.10 1.28; H -0.29 6.17 1.88; O 10.01 2.12 1.25; H 10.45 2.67 1.93; O 6.81 6.87 0.54; H 6.93 7.19 1.46; O 4.78 8.78 1.28; H 4.06 9.09 1.87; O -2.26 6.71 1.93; H -2.71 5.84 2.10; O 1.99 9.20 2.04; H 1.61 8.70 2.78; O 0.86 3.38 1.88; H 0.80 2.37 1.93; O 2.96 5.58 0.53; H 2.40 5.83 1.30; O 5.35 5.19 1.99; H 4.80 4.38 2.14; O 3.63 3.01 1.38; H 2.74 3.00 1.82"}}, {"copies": 16, "per_nm²": 13.3, "each_further_copy_eV": {"rev-vdW-DF2": -0.7, "r²SCAN+rVV10": -0.82, "optB88-vdW": -0.78, "RPBE": 0.0, "range": "0.82 eV, 143% of their mean size (0.12 eV without RPBE)", "signs": "too near zero to tell"}, "mean_of_all_copies_eV": {"rev-vdW-DF2": -1.12, "r²SCAN+rVV10": -1.25, "optB88-vdW": -1.18, "RPBE": -0.62}, "in_rev-vdW-DF2": {"copies_by_their_bonds": {"O to 3 Mo": 6, "O to 1 Mo": 5, "O to 2 Mo": 5}, "bonds_to_the_slab_Å": {"O–Mo": "1.98 to 2.44"}, "to_the_nearest_other_copy_Å": "2.55 to 2.76", "mean_bader_charge_e": -0.59, "work_function_eV": 3.95, "largest_move_of_a_slab_atom_Å": 0.79, "the_last_copy_is_bonded": "O to 3 Mo", "the_last_copy's_wavenumbers_cm-1": "351 412 479 825 927 3346", "structure_Å": "O 2.72 2.10 0.47; H 2.35 2.20 1.38; O 6.52 0.24 1.23; H 7.16 0.87 1.71; O -0.32 6.37 1.26; H 0.32 6.90 1.79; O 1.89 7.90 1.97; H 1.72 8.52 2.70; O -2.45 5.17 0.46; H -1.89 4.64 1.12; O 5.05 3.14 0.62; H 5.51 3.55 1.38; O 6.62 5.40 1.34; H 7.14 6.09 1.85; O 10.87 0.76 1.94; H 11.37 0.38 2.69; O 8.36 1.92 1.89; H 9.21 1.42 2.08; O 4.56 7.61 1.31; H 3.68 7.63 1.79; O -0.76 3.40 1.23; H -0.64 2.64 1.86; O 2.39 4.49 1.43; H 2.53 5.38 1.82; O 7.39 9.72 1.40; H 7.46 8.82 1.82; O 4.16 1.20 2.50; H 4.88 1.02 3.12; O -3.37 7.27 2.09; H -2.88 7.04 2.90; O -1.88 9.21 1.00; H -2.31 9.32 1.89"}}, {"copies": 17, "per_nm²": 14.1, "mean_of_all_copies_eV": {"rev-vdW-DF2": -1.07, "r²SCAN+rVV10": -1.18, "optB88-vdW": -1.12, "RPBE": -0.56}, "in_rev-vdW-DF2": {"copies_by_their_bonds": {"O to 1 Mo": 6, "O to 2 Mo": 6, "O to 3 Mo": 4, "O to 4 Mo": 1}, "bonds_to_the_slab_Å": {"O–Mo": "2.00 to 2.50"}, "to_the_nearest_other_copy_Å": "2.47 to 2.76", "mean_bader_charge_e": -0.58, "work_function_eV": 4.17, "largest_move_of_a_slab_atom_Å": 0.84, "the_last_copy_is_bonded": "O to 2 Mo", "the_last_copy's_wavenumbers_cm-1": "224 375 424 662 722 3594", "structure_Å": "O -3.16 7.45 2.08; H -3.84 6.74 2.14; O -2.43 5.30 0.45; H -1.91 4.78 1.15; O 4.91 3.13 0.59; H 4.86 3.65 1.46; O 4.69 7.77 1.32; H 3.82 7.76 1.81; O -4.44 9.68 1.37; H -4.27 8.78 1.78; O 8.34 1.95 1.91; H 9.19 1.47 2.12; O -1.85 9.29 1.04; H -2.25 9.36 1.95; O 2.26 3.94 1.33; H 2.86 4.52 1.91; O -0.86 3.36 1.19; H -0.69 2.63 1.84; O 0.04 6.13 1.26; H 0.73 6.62 1.79; O 4.26 1.29 2.49; H 4.96 1.07 3.12; O 10.84 0.76 1.95; H 11.33 0.36 2.69; O 2.66 1.63 0.35; H 2.26 1.91 1.22; O 2.02 7.99 1.98; H 1.74 8.57 2.70; O 6.58 0.26 1.22; H 7.24 0.91 1.71; O 4.33 5.08 2.05; H 4.65 5.57 2.83; O 6.81 5.62 1.43; H 6.70 4.81 1.96"}}], "denser_layers": "With 18 copies PET-MAD's relaxations left no such layer: two copies came within bonding distance (64 starts). DFT didn't try that count. So the last row is where the search ended, and a real layer may saturate before or after it.", "lower_structures": ["In rev-vdW-DF2, with 16 in the cell, a start in which two copies came within bonding distance ended 0.63 eV a cell lower, so that layer is at best metastable.", "In rev-vdW-DF2, with 17 in the cell, a start in which two copies came within bonding distance ended 0.59 eV a cell lower, so that layer is at best metastable."], "whether_the_methods_agree_on_further_copies": {"margin_eV": 0.05, "on_each_member's_sign": {"agree": 5, "disagree": 1, "too_close_to_tell": 1}, "on_each_pair's_order": {"agree": 17, "disagree": 0, "too_close_to_tell": 4}}, "doubts": ["Some of these results are doubtful; see the notes after them."], "notes_on_the_results": {"doubts": ["With 17 in the cell, atoms of the slab move by up to 0.8 Å, which the listed structures don't show. So those energies include a lifting of atoms or a rebuilding of the face, which wasn't searched for itself. They can lie several eV a cell above the lowest, so no further copy's energy is listed between such a row and the next."]}, "run_times": ["a search for a fragment's layers with the learned potential PET-MAD (126 atoms): 4,323 s on 16 vCPUs (AMD EPYC).", "anneals by molecular dynamics, and relaxations with a learned potential, and not DFT, 8 runs (86 to 118 atoms): 81 to 177 s each on one shared H100.", "relaxations with a learned potential, and not DFT, 8 runs (86 to 118 atoms): 1 to 4 s each on one shared H100.", "rev-vdW-DF2 relaxation of a slab in our DFT code, 34 runs (84 to 118 atoms): 54 to 521 s each on 16 vCPUs (AMD EPYC, Intel Xeon).", "rev-vdW-DF2 single point on a slab in our DFT code, with a search for lower electronic states, 10 runs (84 to 118 atoms): 55 to 929 s each on 16 vCPUs (AMD EPYC, Intel Xeon).", "r²SCAN+rVV10 single point on a slab in our DFT code, with a search for lower electronic states, 9 runs (84 to 118 atoms): 183 to 687 s each on 16 vCPUs (AMD EPYC, Intel Xeon).", "optB88-vdW single point on a slab in our DFT code, with a search for lower electronic states, 9 runs (84 to 118 atoms): 74 to 132 s each on 16 vCPUs (AMD EPYC, Intel Xeon).", "RPBE single point on a slab in our DFT code, with a search for lower electronic states, 9 runs (84 to 118 atoms): 64 to 303 s each on 16 vCPUs (AMD EPYC, Intel Xeon).", "rev-vdW-DF2 force constants of an adsorbate by finite differences in our DFT code, 8 runs (86 to 118 atoms): 232 to 430 s each on 16 vCPUs (AMD EPYC, Intel Xeon)."]}